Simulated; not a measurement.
{"material": "amorphous Al₂SiO₅", "defect": "Y in place of Al", "method": "These results are calculated by density functional theory, in the hybrid HSE06 unless a key names another functional. The film is modelled by 6 periodic cells, with no surface, which were chosen from 8 for a low energy, a wide gap and few dangling bonds. First the learned potential PET-MAD-S 1.6 quenched them from the melt at about 70 K/ps, with springs to keep hot anions from pairing. r²SCAN then aged each by keeping whichever of over 100 local disturbances lowered it, and r²SCAN+rVV10 relaxed it to zero stress. Plain r²SCAN then relaxed its atoms once more. Each site is a random Al atom of a cell. The film only relaxes about the defect, and isn't melted or annealed with it, so an impurity that was there during growth may be bonded otherwise. Our plane-wave PAW DFT code relaxed each charge at fixed volume and spin, first in r²SCAN (500 eV) from distorted starts and from the neighbouring charges' structures, and then in HSE06 (450 eV) from the best of those, at the k-point (¼, ¼, ¼), with Γ too for the band edges. Spin–orbit coupling and zero-point motion are left out. Charged cells have Kumagai and Oba's correction, and vertical levels that of Gake et al., both in our own code, with the film's dielectric constants from perturbation theory in r²SCAN, at Γ in one to three of its cells.", "known_error": "In our tests, mostly on vacancies, H and main-group guests in oxides and nitrides, a site's thermodynamic level in HSE06 moved by 0.05 eV in VASP at the same structures (root mean square), by 0.2 in a cell four times as large, and by 0.2 with 60% more starts, which moved a mean of six sites by 0.1. Most hardly moved, and a few by 1 eV or more. Those starts moved HSE06's vertical levels by 0.4 eV, and formation energies in both HSE06 and r²SCAN by 0.2, apart from two sites in Si₃N₄. Where we compared them, HSE06's gaps of such cells lay from about 1.5 eV under measured ones (SiO₂ and AlN) to about 1 over (Nb₂O₅), so whether a level near an edge is in a real film's gap isn't settled.", "check_against_measurements": "In HSE06, eleven vertical levels in amorphous oxides were 0.9 eV from measured absorption, photoemission and detrapping energies (root mean square), which misses our bar of 0.6, though an absorption also has the attraction that these leave out. The error in a change was 1.2 eV, against 2.1 for predicting none. HSE06's thermodynamic levels in two silicate glasses failed against redox potentials in melts: under 80% of pairs were in order, and changes were worse than predicting none. A melt compensates each charge and these cells don't, and the errors follow the defect's charge, by about 1 eV for each unit.", "warnings": ["Some of these results are doubtful; see the notes after them."], "definitions": "A level is the Fermi level at which two relaxed charges are equal in energy, whatever barrier lies between them. A vertical level keeps the atoms of its first charge, and has no attraction between electron and hole. Each method's edges are its own highest filled and lowest empty levels of the same cell with nothing added. They can be tail states, and they and the film's own traps can lie on the miscoordinated atoms that a fast quench leaves. U is the level at which a charge gains an electron less that at which it loses one. It is given only at sites where every carrier is on or beside the defect, and the spin on the Y changes in both steps with no bond between anions made or broken, so its mean needn't be the difference of the mean levels. A carrier counts as spread if under about half of it lies in a sphere of 15 atoms' volume. So small a cell can't hold a shallow, hydrogen-like state. A state with no unpaired electron is spin-restricted. Each method has its own state of each charge, which is the lowest that it found, except that one with a spread carrier has to be 0.7 eV lower to count, and one with a carrier trapped elsewhere 0.5 eV. Charges that weren't tried can be lower, as the film itself can trap further carriers. A bond is any contact within 0.45 Å of the covalent radii's sum that no third atom bridges at over 80°. Formation energies have the Fermi level at the method's own valence edge, and exchange atoms with hcp Y and fcc Al. They leave out what the glass itself gained, where undoing the defect shows a gain. If the Y held all the change, its formal valence would be the charge plus 3. An atom's spin or share is that in its Voronoi cell.", "charges_tried": ["+1", "0", "−1"], "site": "3 of 6", "place_angstrom": [8.98, 8.54, 3.68], "bonds_of_the_Al_that_was_there_in_r2scan": "O at 1.67, O at 1.74, O at 1.81, O at 1.84 Å", "the_host_cells_atoms_by_number_of_bonds_in_r2scan": {"Al": {"4": 16, "5": 12}, "O": {"2": 29, "3": 41}, "Si": {"4": 13, "5": 1}}, "structure_before_relaxing_made_from_the_r2scan_host": {"lattice_angstrom": [[10.836, -0.052, -0.068], [-0.042, 11.033, 0.379], [-0.039, 0.373, 11.604]], "positions_angstrom": {"Al1": [4.49, 10.91, 2.69], "Al2": [7.6, 1.71, 7.31], "Al3": [3.92, 1.87, 10.89], "Al4": [9.33, 0.58, 4.63], "Al5": [1.07, 10.72, 7.01], "Al6": [8.08, 1.33, 10.91], "Al7": [3.64, 9.95, 5.71], "Al8": [3.08, 2.95, 3.03], "Al9": [7.51, 7.66, 7.08], "Al10": [2.18, 7.51, 7.16], "Al11": [1.83, 11.22, 3.83], "Al12": [6.96, 8.62, 1.97], "Al13": [2.19, 4.21, 10.55], "Al14": [5.76, 9.87, 7.3], "Al15": [10.49, 7.97, 8.12], "Al16": [3.35, 7.99, 3.95], "Al17": [9.15, 9.67, 6.65], "Al18": [6.52, 4.99, 7.15], "Al19": [3.69, 4.76, 7.68], "Al20": [0.63, 6.58, 3.05], "Al21": [6.01, 3.89, 3.07], "Al22": [1.27, 1.67, 9.15], "Al23": [0.73, 4.82, 7.98], "Al24": [4.48, 9.98, 11.96], "Al25": [3.67, 1.08, 7.48], "Al26": [9.79, 9.84, 0.86], "Al27": [6.01, 0.95, 4.86], "O28": [10.24, 7.44, 3.68], "O29": [5.06, 4.54, 6.18], "O30": [5.78, 8.12, 7.89], "O31": [2.93, 9.26, 12.14], "O32": [4.68, 3.32, 11.36], "O33": [6.28, 11.39, 8.22], "O34": [3.66, 9.77, 3.82], "O35": [6.63, 1.58, 10.04], "O36": [5.32, 7.27, 10.34], "O37": [10.09, 2.98, 1.81], "O38": [1.07, 9.0, 7.48], "O39": [0.77, 4.08, 6.37], "O40": [5.44, 10.29, 5.57], "O41": [0.46, 4.22, 11.29], "O42": [1.55, 10.29, 2.42], "O43": [3.02, 5.22, 11.67], "O44": [6.98, 7.52, 0.69], "O45": [7.69, 6.14, 8.09], "O46": [8.68, 1.22, 3.03], "O47": [7.25, 7.9, 3.64], "O48": [4.18, 0.28, 0.52], "O49": [7.74, 1.16, 5.55], "O50": [2.31, 2.41, 10.42], "O51": [10.23, 0.45, 0.96], "O52": [0.27, 0.42, 9.72], "O53": [9.72, 9.72, 8.47], "O54": [9.01, 9.88, 4.8], "O55": [10.26, 11.16, 6.45], "O56": [3.3, 7.43, 8.5], "O57": [2.97, 8.24, 5.68], "O58": [4.37, 3.88, 2.26], "O59": [5.69, 5.25, 0.71], "O60": [5.45, 10.11, 10.52], "O61": [1.9, 0.93, 7.68], "O62": [3.3, 1.22, 3.03], "O63": [0.28, 3.15, 8.94], "O64": [5.45, 9.47, 1.87], "O65": [0.24, 5.54, 1.71], "O66": [1.48, 5.52, 4.14], "O67": [8.82, 10.72, 10.93], "O68": [1.76, 3.27, 1.99], "O69": [2.75, 5.69, 6.45], "O70": [9.67, 4.9, 9.25], "O71": [4.7, 1.49, 6.03], "O72": [7.65, 5.92, 10.69], "O73": [6.75, 6.55, 5.87], "O74": [0.23, 9.13, 12.43], "O75": [4.26, 1.16, 9.24], "O76": [7.45, 0.59, 0.84], "O77": [3.0, 3.52, 4.79], "O78": [11.04, 1.0, 3.51], "O79": [6.07, 0.63, 3.05], "O80": [3.57, 3.02, 7.27], "O81": [3.94, 10.32, 7.51], "O82": [6.73, 5.32, 3.59], "O83": [9.31, 7.89, 6.76], "O84": [5.51, 2.81, 4.39], "O85": [8.62, 9.25, 2.06], "O86": [2.08, 10.88, 5.56], "O87": [7.45, 9.45, 6.97], "O88": [6.99, 2.94, 2.04], "O89": [8.87, 1.14, 8.38], "O90": [9.55, 7.43, 9.52], "O91": [2.03, 7.73, 2.71], "O92": [0.68, 6.58, 7.8], "O93": [9.08, 2.73, 10.78], "O94": [2.31, 4.74, 8.9], "O95": [7.19, 3.38, 7.35], "O96": [5.13, 5.57, 8.38], "O97": [4.78, 7.05, 3.93], "Si98": [5.76, 0.45, 9.37], "Si99": [4.46, 3.11, 5.73], "Si100": [4.83, 7.16, 8.81], "Si101": [6.31, 6.68, 4.28], "Si102": [10.15, 1.42, 2.19], "Si103": [8.62, 6.16, 9.44], "Si104": [10.14, 3.61, 10.1], "Si105": [9.62, 10.96, 9.47], "Si106": [6.41, 6.71, 11.4], "Si107": [1.71, 8.96, 1.54], "Si108": [1.9, 4.72, 5.42], "Si109": [0.46, 4.01, 1.42], "Si110": [4.44, 4.26, 0.63], "Si111": [7.24, 1.39, 2.17], "Y112": [8.98, 8.54, 3.68]}}, "gap_in_hse06_ev": 5.9, "gap_in_r2scan_ev": 4.75, "levels": [{"charges": "+1/0", "above_valence_edge_in_hse06_ev": 0.79, "below_conduction_edge_in_hse06_ev": 5.12, "above_valence_edge_in_r2scan_ev": -0.04, "notes_on_hse06": ["Here the spin changes on the atoms beside the Y, and hardly on the Y itself."]}, {"charges": "0/−1", "above_valence_edge_in_hse06_ev": 5.78, "below_conduction_edge_in_hse06_ev": 0.12, "above_valence_edge_in_r2scan_ev": 4.83, "notes_on_hse06": ["Here a carrier lies mainly on the film's atoms beyond the defect's first neighbours at charge −1, in a trap that the film has anyway or that the defect made."]}], "vertical_levels": [{"from_charge": "+1", "to_charge": "0", "above_valence_edge_in_hse06_ev": 2.44, "below_conduction_edge_in_hse06_ev": 3.46}, {"from_charge": "0", "to_charge": "+1", "above_valence_edge_in_hse06_ev": -0.43, "below_conduction_edge_in_hse06_ev": 6.33, "notes_on_hse06": ["Here it lies within the valence band."]}], "states_in_hse06": [{"charge": "+1", "unpaired_electrons": 1, "carriers": "on or beside the defect", "lowest_of_the_charges_tried_at_fermi_levels": "below 0.79 eV", "formation_energy_in_r2scan_ev": -0.38, "correction_included_in_hse06_ev": 0.38, "bonds_of_the_added_Y": "O at 2.07, O at 2.18, O at 2.18, O at 2.28, O at 2.36, O at 2.47 Å", "atoms_with_most_spin": [{"atom": "O28", "spin": 0.91, "from_the_added_atom_angstrom": 2.2, "bonds": "Al at 1.77, Y at 2.18 Å"}], "other_minima": [{"uncorrected_energy_over_this_in_hse06_ev": 0.57, "unpaired_electrons": 1}], "unpaired_electrons_tried_in_either_method": [1], "starts": {"HSE06": 3, "r²SCAN": 12}, "largest_force_ev_per_angstrom": 0.04, "relaxed_positions_of_atoms_that_moved_over_0.15_angstrom": {"Al2": [7.59, 1.63, 7.48], "Al4": [9.31, 0.74, 4.79], "Al12": [6.96, 8.67, 1.7], "Al17": [9.07, 9.85, 6.83], "Al18": [6.41, 4.71, 7.52], "Al19": [3.48, 4.84, 7.79], "Al20": [0.93, 6.45, 2.84], "Al23": [0.57, 4.82, 7.96], "Al24": [4.37, 10.08, 11.9], "Al26": [9.78, 9.81, 1.04], "O28": [10.52, 7.35, 3.58], "O29": [5.35, 4.53, 6.14], "O30": [5.65, 8.01, 7.74], "O31": [2.83, 9.36, 12.08], "O34": [3.85, 9.72, 3.84], "O35": [6.57, 1.46, 10.21], "O42": [1.62, 10.25, 2.57], "O44": [7.11, 7.63, 0.35], "O45": [7.61, 6.05, 7.9], "O47": [6.79, 7.74, 3.15], "O49": [7.72, 1.3, 5.69], "O51": [10.3, 0.41, 1.1], "O54": [8.78, 10.12, 5.04], "O56": [3.22, 7.32, 8.46], "O60": [5.27, 10.08, 10.41], "O64": [5.45, 9.55, 1.7], "O65": [0.33, 5.49, 1.58], "O67": [8.91, 10.66, 11.05], "O72": [7.54, 5.85, 10.5], "O73": [6.96, 7.12, 5.48], "O74": [0.21, 9.07, 12.64], "O76": [7.59, 0.55, 0.93], "O83": [9.27, 8.02, 6.6], "O87": [7.45, 9.45, 7.34], "O89": [8.83, 1.01, 8.53], "O90": [9.42, 7.38, 9.29], "O91": [2.18, 7.7, 2.65], "O92": [0.61, 6.58, 7.65], "O94": [2.12, 4.79, 8.93], "O95": [7.19, 3.24, 7.81], "O96": [5.01, 5.48, 8.46], "O97": [4.55, 6.74, 4.03], "Si101": [6.13, 6.64, 4.14], "Si103": [8.55, 6.08, 9.29], "Si105": [9.7, 10.89, 9.59], "Y112": [8.63, 8.23, 4.22]}}, {"charge": "0", "unpaired_electrons": 0, "lowest_of_the_charges_tried_at_fermi_levels": "above 0.79 eV and below 5.78 eV", "formation_energy_in_r2scan_ev": -0.42, "bonds_of_the_added_Y": "O at 1.99, O at 2.12, O at 2.23, O at 2.34, O at 2.50, O at 2.53 Å", "unpaired_electrons_tried_in_either_method": [0], "starts": {"HSE06": 2, "r²SCAN": 14}, "largest_force_ev_per_angstrom": 0.012, "relaxed_positions_of_atoms_that_moved_over_0.15_angstrom": {"Al2": [7.58, 1.62, 7.45], "Al4": [9.32, 0.7, 4.76], "Al12": [7.0, 8.68, 1.72], "Al17": [9.07, 9.83, 6.81], "Al18": [6.41, 4.74, 7.51], "Al20": [0.81, 6.45, 2.99], "O28": [10.53, 7.2, 3.87], "O30": [5.66, 8.02, 7.78], "O35": [6.61, 1.5, 10.17], "O36": [5.18, 7.3, 10.29], "O44": [7.05, 7.67, 0.33], "O45": [7.61, 6.07, 7.9], "O47": [6.89, 7.67, 3.11], "O49": [7.73, 1.25, 5.67], "O54": [8.82, 10.08, 5.02], "O56": [3.21, 7.35, 8.43], "O64": [5.47, 9.55, 1.74], "O66": [1.64, 5.26, 3.95], "O72": [7.48, 5.89, 10.49], "O73": [6.93, 7.14, 5.49], "O82": [6.68, 5.21, 3.79], "O83": [9.25, 8.01, 6.65], "O87": [7.44, 9.48, 7.33], "O90": [9.42, 7.39, 9.32], "O92": [0.61, 6.56, 7.67], "O95": [7.16, 3.25, 7.72], "O96": [5.03, 5.49, 8.48], "O97": [4.57, 6.82, 3.97], "Si101": [6.15, 6.67, 4.13], "Si103": [8.52, 6.11, 9.29], "Si106": [6.36, 6.78, 11.28], "Y112": [8.8, 8.13, 4.16]}}, {"charge": "−1", "unpaired_electrons": 1, "carriers": "some trapped elsewhere in the film", "lowest_of_the_charges_tried_at_fermi_levels": "above 5.78 eV", "formation_energy_in_r2scan_ev": 4.42, "correction_included_in_hse06_ev": 0.09, "bonds_of_the_added_Y": "O at 1.99, O at 2.10, O at 2.22, O at 2.30, O at 2.47 Å", "atoms_with_most_spin": [{"atom": "Al4", "spin": 0.58, "from_the_added_atom_angstrom": 3.9, "bonds": "O at 1.84, O at 1.91, O at 1.92, O at 2.01 Å"}], "other_minima": [{"uncorrected_energy_over_this_in_hse06_ev": 0.05, "unpaired_electrons": 1}], "unpaired_electrons_tried_in_either_method": [1], "starts": {"HSE06": 3, "r²SCAN": 11}, "largest_force_ev_per_angstrom": 0.025, "relaxed_positions_of_atoms_that_moved_over_0.15_angstrom": {"Al2": [7.5, 1.77, 7.44], "Al3": [3.56, 1.78, 10.89], "Al4": [9.32, 1.03, 4.98], "Al12": [6.84, 8.6, 2.1], "Al15": [10.46, 7.92, 7.95], "Al17": [9.06, 9.89, 6.79], "Al20": [0.89, 6.45, 2.96], "Al22": [1.03, 1.79, 8.95], "Al23": [0.91, 4.81, 7.78], "Al26": [9.74, 9.7, 0.93], "O28": [10.74, 7.28, 3.92], "O32": [4.08, 3.4, 11.2], "O33": [6.1, 11.52, 8.28], "O36": [5.04, 7.39, 10.33], "O37": [10.17, 2.89, 1.67], "O39": [0.88, 4.0, 6.23], "O43": [2.95, 5.46, 11.64], "O44": [6.23, 7.46, 1.0], "O47": [6.96, 7.91, 3.74], "O49": [7.57, 1.21, 5.73], "O50": [2.02, 2.38, 10.3], "O51": [10.21, 0.25, 1.12], "O52": [0.24, 0.4, 9.48], "O53": [9.6, 9.53, 8.56], "O54": [8.99, 10.28, 5.03], "O55": [10.29, 11.25, 6.76], "O56": [3.19, 7.41, 8.41], "O59": [5.72, 5.01, 0.28], "O63": [0.08, 3.42, 8.8], "O64": [5.45, 9.64, 1.92], "O66": [1.77, 5.29, 3.9], "O68": [1.87, 3.27, 1.77], "O70": [8.95, 4.73, 9.88], "O72": [7.59, 6.78, 10.71], "O78": [11.32, 1.14, 3.38], "O83": [9.2, 8.01, 6.59], "O85": [8.54, 8.98, 1.99], "O87": [7.39, 9.51, 7.18], "O89": [8.69, 0.97, 8.44], "O90": [9.84, 7.12, 9.38], "O91": [2.19, 7.68, 2.59], "O92": [0.64, 6.54, 7.53], "O93": [9.43, 2.37, 10.73], "O95": [7.16, 3.45, 7.51], "O97": [4.61, 6.88, 4.04], "Si98": [5.71, 0.57, 9.48], "Si101": [6.15, 6.62, 4.34], "Si103": [8.55, 6.25, 9.55], "Si106": [6.14, 6.86, 11.38], "Si108": [2.02, 4.64, 5.31], "Si110": [4.3, 4.34, 0.55], "Y112": [9.09, 8.37, 4.14]}}], "notes_on_the_results": {"warnings": ["HSE06 often shares a hole between two O in silica, as at five of our six sites of Al there, where spin resonance finds it on one."]}}